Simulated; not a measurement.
{"material": "MoNi₄ on diamond(001)", "family": "contacts to diamond", "design": {"semiconductor": "diamond", "face": "(001)", "contact": "MoNi4", "termination": null}, "name": "MoNi₄ on diamond(001)", "semiconductor": "diamond", "semiconductor_face": "(001)", "contact": "MoNi4", "contact_structure": "relaxed from COD 1523776", "contact_space_group": "I4/m", "spin": "none, so any magnetic order is left out", "terminating_element": null, "segregated_element": null, "method": "Periodic cells of alternating semiconductor and contact, each with two interfaces and its own orientation of the contact, which takes the strain. The learned potential PET-MAD chose each cell's endings and arrangement. Our DFT code then relaxed all but the semiconductor's middle in r²SCAN (PAW, 480 eV). A barrier joins r²SCAN's Fermi level to the bulk's HSE06 band edges through the electrostatic potential in that middle, with spin–orbit coupling in the valence edge. It and the interface energy are means of the cell's two interfaces. The interface energy is against the bulk semiconductor and the strained contact, whose strain energy is the learned potential's, at the chemical potentials given, which are in the middle of any range that is left free, and against the pure element for any added atoms. That with no reservoir has each cell at the potentials that favour it least, of those that the two crystals allow. A relaxation has settled once its forces are under 0.12 eV/Å and the next step promises under 0.03 eV, or once they are under 0.35 eV/Å and two steps have gained under 0.03 eV.", "check_against_measurements": {"summary": "This method failed its comparison with measurements on such contacts. Against published hole barriers of 38 contacts on bare or terminated diamond, it was 0.62 eV off (root mean square), and 0.31 eV too high on average. The difference between two contacts or terminations was 0.66 eV off, which ties with the 0.67 eV of predicting none. Compounds and interface energies are unchecked. That comparison came before terminated faces were made to keep their order, and a rerun of most of those cases was no better. The calculated gap is 5.30 eV, against a measured 5.47 (as quoted by Baumann and Nemanich, Journal of Applied Physics 83, 2072, 1998). So these values are this method's, and aren't known to be a real contact's.", "properties": {}}, "notes": ["with one cell, the barrier is that of the arrangement found, and another search could give a different one", "every interface is clean and at 0 K; the search lets the outer 3 to 4 Å of each crystal mix, which for a reactive metal can take up most or all of the contact, as that may be only 11 Å thick", "the search is short and can miss the lowest arrangement, and the barriers have no image lowering or band bending", "the k-mesh is shifted to leave out the zone's centre, so states at a band's very edge aren't sampled; a negative barrier means that the Fermi level lies in the band, and its size is rough", "VASP supplied the band edges' small steps from the k-mesh to the true extrema, and the spin–orbit shift"], "electron_barrier_eV": 4.4, "hole_barrier_eV": 0.9, "hse06_band_gap_eV": 5.3, "interface_energy_J_per_m2": 2.98, "interface_energy_with_no_reservoir_J_per_m2": 2.98, "values_are": "means over the cells", "cells_without_a_result": 0, "barrier_standard_error_eV": 0.14, "barrier_standard_error_is": "from the 0.14 eV by which such a contact's cells usually scatter", "chemical_potentials_against_the_elements_eV": {"C": 0.0, "Mo": -0.09, "Ni": -0.02}, "cells": [{"contact_face": "(001)", "contact_strains_percent": [-0.7, -0.7], "area_angstrom2": 31.7, "formula": "C100Mo8Ni32", "electron_barrier_eV": 4.4, "hole_barrier_eV": 0.9, "interface_energy_J_per_m2": 2.98, "k_mesh": [6, 6, 1], "largest_force_eV_per_angstrom": 0.347, "relaxation_settled": true, "thickest_mixed_layer_angstrom": 0.0, "contact_atoms": 40, "contact_atoms_over_3.6_angstrom_from_the_semiconductors": 20, "structure_from_the_learned_potential": {"lattice_angstrom": [[-5.035, -2.518, 0.0], [2.518, -5.035, 0.0], [-1.258, -0.009, 32.387]], "species": ["Mo", "Ni", "Ni", "Ni", "Ni", "Mo", "Ni", "Ni", "Ni", "Ni", "C", "C", "C", "C", "C", "C", "C", "C", "C", "C", "C", "C", "C", "C", "C", "C", "C", "C", "C", "C", "C", "C", "C", "C", "C", "C", "C", "C", "C", "C", "C", "C", "C", "C", "C", "C", "C", "C", "C", "C", "C", "C", "C", "C", "C", "C", "C", "C", "C", "C", "C", "C", "C", "C", "C", "C", "C", "C", "C", "C", "C", "C", "C", "C", "C", "C", "C", "C", "C", "C", "C", "C", "C", "C", "C", "C", "C", "C", "C", "C", "C", "C", "C", "C", "C", "C", "C", "C", "C", "C", "C", "C", "C", "C", "C", "C", "C", "C", "C", "C", "Ni", "Ni", "Ni", "Ni", "Mo", "Ni", "Ni", "Ni", "Ni", "Mo", "Mo", "Ni", "Ni", "Ni", "Ni", "Mo", "Ni", "Ni", "Ni", "Ni", "Mo", "Ni", "Ni", "Ni", "Ni", "Mo", "Ni", "Ni", "Ni", "Ni"], "cartesian_positions_angstrom": [[0.002, -2.516, -11.353], [-2.487, -2.538, -11.296], [-2.544, -5.011, -11.297], [-0.031, -0.026, -11.291], [0.035, -5.002, -11.292], [-1.257, -6.29, -9.646], [-3.739, -3.826, -9.446], [-1.294, -3.723, -9.444], [1.282, -3.784, -9.41], [-1.282, -1.248, -9.411], [1.268, -2.51, -7.988], [-1.271, -2.515, -7.987], [1.257, -5.035, -7.977], [-1.247, -5.034, -7.966], [-3.782, -2.512, -7.969], [-0.004, 0.001, -7.128], [-0.0, -2.508, -7.146], [-2.515, -5.024, -7.132], [0.008, -5.018, -7.127], [-2.522, -2.52, -7.13], [-0.006, -1.252, -6.222], [-0.004, -3.771, -6.224], [-2.525, -6.282, -6.224], [-2.519, -1.251, -6.231], [-2.525, -3.773, -6.221], [-3.782, -3.78, -5.334], [-1.263, -1.254, -5.335], [-1.263, -3.772, -5.336], [1.255, -3.766, -5.335], [-1.268, -6.287, -5.342], [-3.776, -5.03, -4.443], [1.253, -5.029, -4.448], [-1.256, -5.031, -4.446], [-3.777, -2.514, -4.451], [-1.256, -2.514, -4.444], [0.0, -5.036, -3.561], [0.0, -2.518, -3.561], [0.0, 0.0, -3.561], [-2.518, -5.036, -3.561], [-2.518, -2.518, -3.561], [0.0, -3.777, -2.67], [0.0, -1.259, -2.67], [-2.518, -6.294, -2.67], [-2.518, -3.777, -2.67], [-2.518, -1.259, -2.67], [-1.259, -1.259, -1.78], [1.259, -3.777, -1.78], [-3.777, -3.777, -1.78], [-1.259, -6.294, -1.78], [-1.259, -3.777, -1.78], [1.259, -5.036, -0.89], [1.259, -2.518, -0.89], [-3.777, -2.518, -0.89], [-1.259, -5.036, -0.89], [-1.259, -2.518, -0.89], [0.0, -2.518, 0.0], [0.0, 0.0, 0.0], [-2.518, -5.036, 0.0], [-2.518, -2.518, 0.0], [0.0, -5.036, 0.0], [0.0, -1.259, 0.89], [-2.518, -6.294, 0.89], [-2.518, -3.777, 0.89], [-2.518, -1.259, 0.89], [0.0, -3.777, 0.89], [1.259, -3.777, 1.78], [-3.777, -3.777, 1.78], [-1.259, -6.294, 1.78], [-1.259, -3.777, 1.78], [-1.259, -1.259, 1.78], [1.259, -2.518, 2.67], [-3.777, -2.518, 2.67], [-1.259, -5.036, 2.67], [-1.259, -2.518, 2.67], [1.259, -5.036, 2.67], [2.518, -5.036, 3.561], [-2.518, -5.036, 3.561], [-2.518, -2.518, 3.561], [0.0, -5.036, 3.561], [0.0, -2.518, 3.561], [0.004, -3.776, 4.447], [-2.516, -1.255, 4.444], [0.01, -1.259, 4.45], [-2.512, -6.297, 4.446], [-2.507, -3.778, 4.445], [-1.254, -6.294, 5.333], [1.263, -3.782, 5.33], [-1.254, -1.259, 5.33], [-3.767, -3.776, 5.33], [-1.253, -3.772, 5.334], [-1.252, -2.516, 6.225], [-3.769, -5.039, 6.22], [-1.251, -5.034, 6.219], [1.267, -5.037, 6.217], [-3.772, -2.518, 6.219], [0.013, -5.033, 7.101], [-2.512, -5.042, 7.105], [0.006, -2.516, 7.108], [-2.516, -2.518, 7.106], [-5.03, -2.514, 7.107], [0.005, -1.251, 8.01], [0.012, -6.286, 8.015], [-2.516, -3.789, 8.011], [0.005, -3.781, 8.014], [-2.506, -6.289, 8.03], [-1.259, -3.776, 8.858], [-1.244, -1.258, 8.863], [-3.775, -3.774, 8.865], [1.262, -3.78, 8.876], [-1.243, -6.288, 8.881], [-3.747, -2.526, 10.304], [1.239, -2.51, 10.303], [1.227, -4.983, 10.34], [-1.218, -5.086, 10.341], [-1.254, -2.516, 10.537], [0.038, -1.233, 12.184], [-2.546, -3.807, 12.183], [-0.024, -6.275, 12.189], [0.032, -3.802, 12.19], [-2.513, -6.298, 12.245], [-1.255, -2.521, 13.97], [-3.78, -5.032, 13.979], [-3.766, -2.529, 13.98], [1.254, -5.05, 13.977], [-1.245, -5.027, 13.978], [-2.514, -6.298, 15.758], [0.001, -6.288, 15.751], [0.006, -3.792, 15.751], [-2.524, -3.782, 15.751], [0.015, -1.261, 15.752], [-1.256, -2.522, 17.521], [-3.776, -5.03, 17.529], [-3.771, -2.534, 17.53], [1.252, -5.041, 17.53], [-1.244, -5.038, 17.53], [-2.514, -6.3, 19.31], [-0.004, -6.293, 19.3], [0.01, -3.79, 19.3], [-2.523, -3.792, 19.303], [0.013, -1.253, 19.304]]}, "structure_relaxed_in_r2scan": {"lattice_angstrom": [[-5.035, -2.518, 0.0], [2.518, -5.035, 0.0], [-1.264, -0.015, 32.44]], "species": ["Mo", "Ni", "Ni", "Ni", "Ni", "Mo", "Ni", "Ni", "Ni", "Ni", "C", "C", "C", "C", "C", "C", "C", "C", "C", "C", "C", "C", "C", "C", "C", "C", "C", "C", "C", "C", "C", "C", "C", "C", "C", "C", "C", "C", "C", "C", "C", "C", "C", "C", "C", "C", "C", "C", "C", "C", "C", "C", "C", "C", "C", "C", "C", "C", "C", "C", "C", "C", "C", "C", "C", "C", "C", "C", "C", "C", "C", "C", "C", "C", "C", "C", "C", "C", "C", "C", "C", "C", "C", "C", "C", "C", "C", "C", "C", "C", "C", "C", "C", "C", "C", "C", "C", "C", "C", "C", "C", "C", "C", "C", "C", "C", "C", "C", "C", "C", "Ni", "Ni", "Ni", "Ni", "Mo", "Ni", "Ni", "Ni", "Ni", "Mo", "Mo", "Ni", "Ni", "Ni", "Ni", "Mo", "Ni", "Ni", "Ni", "Ni", "Mo", "Ni", "Ni", "Ni", "Ni", "Mo", "Ni", "Ni", "Ni", "Ni"], "cartesian_positions_angstrom": [[0.007, -2.504, -11.353], [-2.505, -2.533, -11.333], [-2.516, -4.993, -11.333], [-0.018, -0.025, -11.314], [0.032, -4.984, -11.314], [-1.251, -6.281, -9.676], [-3.734, -3.815, -9.486], [-1.286, -3.712, -9.486], [1.321, -3.764, -9.446], [-1.307, -1.243, -9.446], [1.272, -2.502, -7.997], [-1.259, -2.505, -7.999], [1.265, -5.022, -7.989], [-1.24, -5.034, -7.971], [-3.775, -2.494, -7.974], [0.008, 0.007, -7.14], [0.006, -2.506, -7.15], [-2.504, -5.019, -7.138], [0.01, -5.017, -7.132], [-2.515, -2.513, -7.136], [0.009, -1.248, -6.23], [0.005, -3.758, -6.226], [-2.513, -6.286, -6.227], [-2.51, -1.247, -6.222], [-2.512, -3.767, -6.223], [-3.771, -3.772, -5.341], [-1.246, -1.259, -5.344], [-1.252, -3.775, -5.34], [1.263, -3.769, -5.345], [-1.255, -6.291, -5.344], [-3.776, -5.03, -4.448], [1.262, -5.031, -4.453], [-1.26, -5.033, -4.446], [-3.782, -2.514, -4.447], [-1.257, -2.516, -4.446], [0.0, -5.036, -3.561], [0.0, -2.518, -3.561], [0.0, 0.0, -3.561], [-2.518, -5.036, -3.561], [-2.518, -2.518, -3.561], [0.0, -3.777, -2.67], [0.0, -1.259, -2.67], [-2.518, -6.294, -2.67], [-2.518, -3.777, -2.67], [-2.518, -1.259, -2.67], [-1.259, -1.259, -1.78], [1.259, -3.777, -1.78], [-3.777, -3.777, -1.78], [-1.259, -6.294, -1.78], [-1.259, -3.777, -1.78], [1.259, -5.036, -0.89], [1.259, -2.518, -0.89], [-3.777, -2.518, -0.89], [-1.259, -5.036, -0.89], [-1.259, -2.518, -0.89], [0.0, -2.518, 0.0], [0.0, 0.0, 0.0], [-2.518, -5.036, 0.0], [-2.518, -2.518, 0.0], [0.0, -5.036, 0.0], [0.0, -1.259, 0.89], [-2.518, -6.294, 0.89], [-2.518, -3.777, 0.89], [-2.518, -1.259, 0.89], [0.0, -3.777, 0.89], [1.259, -3.777, 1.78], [-3.777, -3.777, 1.78], [-1.259, -6.294, 1.78], [-1.259, -3.777, 1.78], [-1.259, -1.259, 1.78], [1.259, -2.518, 2.67], [-3.777, -2.518, 2.67], [-1.259, -5.036, 2.67], [-1.259, -2.518, 2.67], [1.259, -5.036, 2.67], [2.518, -5.036, 3.561], [-2.518, -5.036, 3.561], [-2.518, -2.518, 3.561], [0.0, -5.036, 3.561], [0.0, -2.518, 3.561], [0.011, -3.778, 4.453], [-2.513, -1.258, 4.451], [0.006, -1.257, 4.455], [-2.506, -6.298, 4.453], [-2.512, -3.774, 4.451], [-1.25, -6.29, 5.348], [1.27, -3.779, 5.343], [-1.255, -1.262, 5.343], [-3.769, -3.779, 5.345], [-1.252, -3.77, 5.34], [-1.257, -2.517, 6.243], [-3.77, -5.039, 6.236], [-1.253, -5.028, 6.235], [1.265, -5.038, 6.233], [-3.778, -2.518, 6.235], [0.007, -5.035, 7.115], [-2.513, -5.036, 7.122], [0.006, -2.52, 7.122], [-2.52, -2.517, 7.119], [-5.032, -2.512, 7.127], [0.004, -1.256, 8.033], [0.007, -6.288, 8.029], [-2.519, -3.779, 8.03], [-0.006, -3.787, 8.033], [-2.519, -6.29, 8.049], [-1.269, -3.765, 8.866], [-1.25, -1.268, 8.866], [-3.774, -3.778, 8.886], [1.249, -3.778, 8.894], [-1.248, -6.294, 8.892], [-3.721, -2.52, 10.341], [1.205, -2.516, 10.341], [1.224, -4.984, 10.381], [-1.224, -5.087, 10.38], [-1.258, -2.518, 10.57], [0.027, -1.221, 12.207], [-2.542, -3.815, 12.207], [-0.004, -6.266, 12.226], [0.006, -3.806, 12.226], [-2.517, -6.295, 12.246], [-1.258, -2.519, 14.013], [-3.782, -5.039, 13.995], [-3.768, -2.516, 13.995], [1.262, -5.033, 13.993], [-1.259, -5.04, 13.992], [-2.516, -6.295, 15.792], [0.005, -6.29, 15.773], [-0.002, -3.783, 15.773], [-2.527, -3.772, 15.77], [0.013, -1.265, 15.77], [-1.257, -2.519, 17.54], [-3.772, -5.032, 17.558], [-3.778, -2.524, 17.558], [1.249, -5.032, 17.562], [-1.246, -5.042, 17.562], [-2.516, -6.296, 19.319], [-0.005, -6.298, 19.337], [0.009, -3.776, 19.337], [-2.514, -3.774, 19.34], [0.0, -1.264, 19.34]]}}], "run_times": ["structure search with the learned potential PET-MAD, 2 runs (140 to 141 atoms): 1,114 to 1,279 s each on 16 vCPUs (AMD EPYC).", "r²SCAN relaxation in our DFT code (140 atoms): 149 s on 16 vCPUs (AMD EPYC).", "r²SCAN single point in our DFT code (140 atoms): 637 s on 16 vCPUs (AMD EPYC)."]}